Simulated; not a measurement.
{"formula": "EuMgZn", "space_group": "P-62m", "property": "orbital make-up of the electronic states", "method": {"name": "r²SCAN, with Löwdin's projections of the states", "program": "our DFT code", "known_error": "In our tests on 61 crystals, our DFT code and VASP agreed within 0.05 eV on a centre and 1 point on a share nine times in ten, but another choice of orbitals often changes a share by 10 to 60% of itself, and typically moves a centre by 0.1 eV, or by 0.3 for an early metal's d and 0.7 for a metal's p."}, "notes": ["Our DFT code projects the states on free atoms' orbitals, made orthogonal by Löwdin's method, and our own script averages over energy, so counts and shares are approximate.", "A shell's centre is the mean energy of the middle 80% of its filled states, over all its element's atoms, and its marks are the means around their 10% and 90% points. Its count includes its share of the bonds, so a formally empty shell has one too.", "In our tests against measurement (in arXiv:1505.05245 and arXiv:2007.11150), r²SCAN put the d states of Zn and Cd 1.6 to 3.2 eV too high.", "Energies are from the Fermi level, and states are counted down to −12 eV, or −17 for Eu 5d and Zn 3d. A shell may have gaps between its marks, so its centre is a mean and needn't be a level. Weight in a distant band can pull a mark far out, and the centre too.", "Densities of states are of both spins, and are converged to about 5%, except beside narrow peaks and in dips. Those at the Fermi level are averaged over about 0.1 eV, so beside a steep edge they take in its tail.", "The rest of the states lies in shells that aren't named, such as most elements' outer s, or in no orbital, as between the atoms. Most metals' empty p shells aren't projected on, so their neighbours' counts and shares take in part of that weight.", "The d shell of Eu is wide enough to take in part of the neighbours' states, so its weight in the filled states and at the Fermi level can be too high.", "These states are calculated without spin–orbit coupling, which would split Eu 4f.", "The remaining notes are on the crystal's structure and ground state.", "r²SCAN puts Eu's filled 4f levels too high, which narrows the gap of a compound of divalent Eu or closes it, and its volume can be 5% too small.", "r²SCAN can choose the wrong magnetic order in a metal."], "values": {"filled_shells": {"Eu 5d": {"electrons_per_atom": 2.2, "centre_eV": -1.69, "lower_mark_eV": -4.7, "upper_mark_eV": -0.2}, "Eu 4f": {"electrons_per_atom": 6.8, "centre_eV": -0.39, "lower_mark_eV": -0.6, "upper_mark_eV": -0.3}, "Zn 3d": {"electrons_per_atom": 10.0, "centre_eV": -7.26, "lower_mark_eV": -7.3, "upper_mark_eV": -7.2}}, "states_at_the_fermi_level_per_eV_per_atom": 0.9, "mean_states_per_eV_per_atom_in_ranges_from_the_fermi_level": {"−1.5 to 0 eV": 2.04, "−0.3 to 0 eV": 1.5, "0 to 0.3 eV": 0.73, "0 to 1.5 eV": 0.6}, "shares_at_the_fermi_level_percent": {"Eu 5d": 44, "Eu 4f": 24, "the rest": 32}, "states_at_the_fermi_level_per_eV_per_atom_of_its_element": {"Eu 5d": 1.19, "Eu 4f": 0.64, "Zn 3d": 0.008}}, "structure": {"cell": {"a": 7.56, "c": 4.594}, "sites": [["Eu", "3f", 0.417, 0, 0], ["Mg", "3g", 0.763, 0, 0.5], ["Zn", "1a", 0, 0, 0], ["Zn", "2d", "1/3", "2/3", 0.5]], "relaxed_in": "r²SCAN", "starting_structure": "a calculated one from the Alexandria database"}, "ground_state": {"method": "r²SCAN", "program": "our DFT code", "energy_above_hull_meV_per_atom": 2, "magnetic_order": "ferromagnetic"}, "notes_on_the_results": {"notes": ["Within 1.5 eV of the Fermi level the density of states, per eV and atom and averaged over about 0.1 eV, is highest (9.11) at −0.40 eV. It stays above half of that from −0.53 to −0.28 eV. Within 1.5 eV of the Fermi level it is lowest (0.37) at −1.15 eV."]}, "run_times": {"this_property": ["Our DFT code, r²SCAN single point with density of states (9 atoms, 288 k-points, 1,400-point k-mesh for the density of states, spin-polarised): 44 s on 16 vCPUs (AMD EPYC)."]}}